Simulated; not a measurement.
{"material": "F-43m NiMnSb(100) on Fm-3m LaTe(100)", "family": "joints between two conductors", "design": {"substrate": "LaTe", "film": "NiMnSb", "fit": 1}, "method": "One abrupt interface between two stoichiometric slabs in vacuum, at 0 K, with the film strained to the substrate. Indices are on the axes of each space group's standard setting. Each crystal was relaxed beforehand in r²SCAN+rVV10 in VASP. The learned potential PET-MAD ranked its faces and endings, and with D3 chose the arrangement, and but for magnetic metals and some other magnets set the film's thinning and inner displacements and each slab's far face, which DFT holds as they are. r²SCAN+rVV10 in our DFT code (PAW, 480 eV, dipole correction) relaxed up to 6 Å on each side of the interface, and the same atoms of each slab alone, for up to three pairs of endings. The values are those of the pair with the highest work of separation less the cost of its two cuts, which is the potential's less what the bare slabs gain in DFT.", "check_against_measurements": {"summary": "The works were compared with published values for 30 pairs. The 6 pairs of solid elements, whose values rest on estimated surface energies, were 0.27 J/m² off (root mean square), but the 24 of a metal on a carbide, nitride or boride, mostly measured as liquid drops and then raised by 28% (the median by which the solid metals' calculated surface energies exceed their liquids' measured surface tensions), were 1.3 J/m² too high on average, and their differences hardly beat predicting none (1.15 against 1.26 J/m²). The work functions of 41 faces, nearly all of elements, were 0.31 eV off, and 0.11 eV too low on average. Works between other compounds, and the distance, are unchecked. About a fifth of the library was added after this comparison: most of its magnets, ordered alloys and semimetals, every crystal of over 24 atoms, and those with Pr, Nd or a noble gas.", "properties": {"work of separation": {"bar": "missed, with an error in a change of 1.18 J/m², against a bar of 0.45 and 1.44 for predicting no change", "least_change_taken_as_resolved": "1.45 J/m²"}, "contact potential": {"bar": "missed, with an error in a change of 0.41 eV, against a bar of 0.30 and 0.82 for predicting no change", "least_change_taken_as_resolved": "0.45 eV"}}}, "warnings": ["r²SCAN often makes a magnetic metal's moments too large, as it may NiMnSb's.", "Nothing tests how far the two crystals would react in time, or whether this interface could be grown. Other faces, endings or oxygen contents can give very different values."], "substrate": {"formula": "LaTe", "space_group": "Fm-3m", "lattice_lengths_A": [6.466, 6.466, 6.466], "face": "(100)", "cells_in_the_ending": 1, "outer_planes_before_relaxing": "LaTe, LaTe at 3.2 Å", "on_the_relaxed_bare_face": "each element's outermost atom lies at a depth of 0.0 Å for Te and 0.5 Å for La", "bare_work_function_eV": 2.85}, "film": {"formula": "NiMnSb", "space_group": "F-43m", "lattice_lengths_A": [5.867, 5.867, 5.867], "face": "(100)", "cells_in_the_ending": 1, "outer_planes_before_relaxing": "Ni, MnSb at 1.5 Å, Ni at 2.9 Å", "on_the_relaxed_bare_face": "each element's outermost atom lies at a depth of 0.0 Å for Ni, 1.3 Å for Sb and 1.4 Å for Mn", "note": "The lattice lengths are the unstrained crystal's, and the bare levels the strained film's.", "bare_work_function_eV": 3.85}, "fit": "5 cells of NiMnSb(100) on 4 of LaTe(100), with [031] along [011], in 83.6 Å² and 92 atoms; the film is strained by −1.4% and −1.4% in the plane and +1.6% along its normal", "values": {"work_of_separation_J_per_m2": 2.03, "shortest_distance_across_A": 2.23, "contact_potential_eV": 1.0}, "standard_errors": {}, "definitions": {"work_of_separation_J_per_m2": "The energy to part the interface into two relaxed slabs, with the film still strained.", "shortest_distance_across_A": "The shortest distance between an atom of the substrate and one of the film.", "contact_potential_eV": "The film's work function less the substrate's, on the bare faces that join."}, "search": ["the learned potential PET-MAD, with D3's dispersion, relaxed 32 placings of 2 pairs of endings, and has a work of separation of 2.07 J/m² for this one", "LaTe ends, before relaxing and in one cell of its face, in LaTe, LaTe at 3.2 Å", "NiMnSb ends, before relaxing and in one cell of its face, in Ni, MnSb at 1.5 Å, Ni at 2.9 Å", "the potential has no spin, and was given Ti in place of Mn", "in the search, magnetic NiMnSb kept its bulk's structure throughout"], "other_endings": ["in the same DFT with NiMnSb ending in MnSb, Ni at 1.5 Å, MnSb at 2.9 Å, which ranks 1.10 J/m² behind: contact potential +1.45 eV and work of separation 1.00 J/m², with a bare work function of 4.30 eV for NiMnSb and Mn–La nearest across (its joined cell's furthest atom, of La, moved 0.37 Å)"], "bonding": "shortest distance across 2.23 Å (Ni–La, the film's atom first); contacts within 1.17 times their covalent radii and 0.7 Å of both atoms' shortest: Ni–La 10.8 per nm² at 2.23–3.20 Å, Ni–Te 4.8 per nm² at 2.52–2.53 Å, Sb–La 3.6 per nm² at 3.33–3.48 Å, Mn–La 3.6 per nm² at 3.34–3.55 Å", "magnetism": ["bulk NiMnSb is ferromagnetic, with 3.9 µB on Mn and 4.0 µB for each formula unit, which came lowest from 9 collinear starts in VASP's r²SCAN before it was relaxed, by 77 meV for each magnetic atom; longer and non-collinear orders weren't tried, and the real crystal's may differ", "in our DFT code's spheres, which differ from VASP's, its magnetic atoms nearest the interface have 3.8 to 3.9 µB on Mn, against 3.9 µB on Mn at the bare face; inside the slab they have 3.8 µB on Mn", "with spins started as in the bulk, the joined cell has 82.7 µB, and its parts 84.6"], "moments_of_the_structures_atoms_bohr_magnetons": [-0.0, -0.0, -0.0, -0.0, -0.0, -0.0, -0.04, 0.0, -0.01, -0.0, -0.01, -0.0, -0.0, 0.0, 0.0, 0.0, -0.01, -0.0, -0.0, -0.0, -0.0, -0.0, -0.05, 0.0, -0.0, -0.0, -0.01, -0.0, -0.01, 0.0, -0.0, 0.0, 4.06, -0.09, 0.14, 3.82, -0.06, 0.21, 3.82, -0.05, 0.27, 3.88, -0.03, 0.25, 4.06, -0.09, 0.15, 3.83, -0.06, 0.21, 3.82, -0.06, 0.23, 3.87, -0.03, 0.19, 4.05, -0.09, 0.14, 3.82, -0.06, 0.21, 3.84, -0.05, 0.26, 3.85, -0.02, 0.25, 4.06, -0.09, 0.15, 3.82, -0.06, 0.22, 3.86, -0.05, 0.23, 3.85, -0.03, 0.08, 4.06, -0.09, 0.14, 3.82, -0.06, 0.21, 3.86, -0.05, 0.26, 3.88, -0.03, 0.19], "structure": {"cell_A": [[9.145, 0.0, 0.0], [0.0, 9.145, 0.0], [0.0, 0.0, 35.84]], "symbols": "La Te La Te La Te La Te La Te La Te La Te La Te La Te La Te La Te La Te La Te La Te La Te La Te Mn Sb Ni Mn Sb Ni Mn Sb Ni Mn Sb Ni Mn Sb Ni Mn Sb Ni Mn Sb Ni Mn Sb Ni Mn Sb Ni Mn Sb Ni Mn Sb Ni Mn Sb Ni Mn Sb Ni Mn Sb Ni Mn Sb Ni Mn Sb Ni Mn Sb Ni Mn Sb Ni Mn Sb Ni Mn Sb Ni", "substrate_atoms": 32, "positions_from_the_learned_potential_A": [[2.3, 2.28, 7.14], [0.02, 9.14, 6.73], [0.01, 9.14, 10.06], [2.29, 2.28, 10.21], [2.29, 2.39, 13.35], [0.03, 0.08, 13.5], [0.01, 0.06, 17.26], [2.26, 2.33, 16.56], [2.3, 6.85, 7.14], [0.02, 4.56, 6.73], [0.01, 4.57, 10.06], [2.29, 6.85, 10.21], [2.29, 6.94, 13.34], [0.01, 4.64, 13.32], [0.04, 4.65, 16.54], [2.31, 6.97, 16.54], [6.87, 2.28, 7.14], [4.59, 9.14, 6.73], [4.58, 9.14, 10.06], [6.87, 2.28, 10.21], [6.88, 2.35, 13.33], [4.59, 0.07, 13.43], [4.61, 0.07, 16.82], [6.89, 2.34, 16.55], [6.87, 6.85, 7.14], [4.59, 4.56, 6.73], [4.58, 4.57, 10.06], [6.87, 6.85, 10.21], [6.92, 6.94, 13.34], [4.6, 4.66, 13.3], [4.58, 4.63, 16.48], [6.93, 6.92, 16.56], [8.26, 1.89, 29.11], [7.34, 8.29, 29.11], [0.03, 0.06, 27.62], [7.34, 8.29, 26.13], [8.26, 1.89, 26.13], [6.43, 0.98, 24.64], [8.26, 1.89, 23.16], [7.34, 8.29, 23.16], [0.03, 0.06, 21.67], [7.34, 8.29, 20.18], [8.26, 1.89, 20.18], [6.43, 0.98, 18.69], [0.94, 7.38, 29.11], [0.03, 4.64, 29.11], [1.86, 5.55, 27.62], [0.03, 4.64, 26.13], [0.94, 7.38, 26.13], [8.26, 6.46, 24.64], [0.94, 7.38, 23.16], [0.03, 4.64, 23.16], [1.86, 5.55, 21.67], [0.03, 4.64, 20.18], [0.94, 7.38, 20.18], [8.26, 6.46, 18.69], [4.6, 0.06, 29.11], [3.69, 6.46, 29.11], [5.52, 7.38, 27.62], [3.69, 6.46, 26.13], [4.6, 0.06, 26.13], [2.77, 8.29, 24.64], [4.6, 0.06, 23.16], [3.69, 6.46, 23.16], [5.52, 7.38, 21.67], [3.69, 6.46, 20.18], [4.6, 0.06, 20.18], [2.77, 8.29, 18.69], [6.43, 5.55, 29.11], [5.52, 2.81, 29.11], [7.34, 3.72, 27.62], [5.52, 2.81, 26.13], [6.43, 5.55, 26.13], [4.6, 4.64, 24.64], [6.43, 5.55, 23.16], [5.52, 2.81, 23.16], [7.34, 3.72, 21.67], [5.52, 2.81, 20.18], [6.43, 5.55, 20.18], [4.6, 4.64, 18.69], [2.77, 3.72, 29.11], [1.86, 0.98, 29.11], [3.69, 1.89, 27.62], [1.86, 0.98, 26.13], [2.77, 3.72, 26.13], [0.94, 2.81, 24.64], [2.77, 3.72, 23.16], [1.86, 0.98, 23.16], [3.69, 1.89, 21.67], [1.86, 0.98, 20.18], [2.77, 3.72, 20.18], [0.94, 2.81, 18.69]], "relaxed_positions_A": [[2.3, 2.28, 7.14], [0.02, 9.14, 6.73], [0.01, 9.14, 10.06], [2.29, 2.28, 10.21], [2.28, 2.32, 13.33], [0.02, 0.04, 13.49], [0.03, 0.06, 17.29], [2.28, 2.31, 16.51], [2.3, 6.85, 7.14], [0.02, 4.56, 6.73], [0.01, 4.57, 10.06], [2.29, 6.85, 10.21], [2.31, 6.92, 13.33], [0.02, 4.62, 13.43], [0.03, 4.63, 16.83], [2.32, 6.94, 16.53], [6.87, 2.28, 7.14], [4.59, 9.14, 6.73], [4.58, 9.14, 10.06], [6.87, 2.28, 10.21], [6.88, 2.31, 13.33], [4.59, 0.04, 13.39], [4.6, 0.06, 16.73], [6.88, 2.33, 16.53], [6.87, 6.85, 7.14], [4.59, 4.56, 6.73], [4.58, 4.57, 10.06], [6.87, 6.85, 10.21], [6.9, 6.91, 13.33], [4.59, 4.62, 13.42], [4.6, 4.63, 16.8], [6.91, 6.95, 16.51], [8.26, 1.89, 29.1], [7.34, 8.29, 29.1], [0.03, 0.06, 27.61], [7.34, 8.29, 26.13], [8.26, 1.89, 26.13], [6.43, 0.98, 24.64], [8.27, 1.88, 23.13], [7.34, 8.29, 23.16], [0.03, 0.06, 21.66], [7.31, 8.37, 20.19], [8.33, 1.91, 20.12], [6.46, 1.04, 18.66], [0.94, 7.38, 29.1], [0.03, 4.63, 29.1], [1.86, 5.55, 27.61], [0.03, 4.63, 26.13], [0.94, 7.38, 26.13], [8.26, 6.46, 24.64], [0.93, 7.39, 23.13], [0.03, 4.63, 23.17], [1.84, 5.57, 21.67], [0.03, 4.63, 20.17], [0.87, 7.36, 20.12], [8.2, 6.53, 18.64], [4.6, 0.06, 29.1], [3.69, 6.46, 29.1], [5.51, 7.38, 27.61], [3.69, 6.46, 26.13], [4.6, 0.06, 26.13], [2.77, 8.29, 24.64], [4.6, 0.06, 23.11], [3.69, 6.47, 23.17], [5.51, 7.4, 21.65], [3.65, 6.53, 20.24], [4.6, 0.06, 20.06], [2.74, 8.23, 18.66], [6.43, 5.55, 29.1], [5.51, 2.8, 29.1], [7.34, 3.72, 27.61], [5.51, 2.8, 26.13], [6.43, 5.55, 26.13], [4.6, 4.63, 24.64], [6.43, 5.55, 23.12], [5.51, 2.8, 23.17], [7.36, 3.7, 21.67], [5.55, 2.73, 20.24], [6.51, 5.55, 20.18], [4.6, 4.63, 19.03], [2.77, 3.72, 29.1], [1.86, 0.98, 29.1], [3.69, 1.89, 27.61], [1.86, 0.98, 26.13], [2.77, 3.72, 26.13], [0.94, 2.8, 24.64], [2.77, 3.72, 23.11], [1.86, 0.97, 23.16], [3.69, 1.87, 21.65], [1.89, 0.9, 20.19], [2.69, 3.71, 20.18], [1.0, 2.74, 18.64]], "largest_force_eV_per_A": 0.061}, "run_times": ["structure search with the learned potential PET-MAD and D3 (92 atoms): 141 s on 16 vCPUs (AMD EPYC).", "r²SCAN+rVV10 relaxation of a slab in our DFT code, 5 runs (32 to 92 atoms): 21 to 1,889 s each on 16 vCPUs (AMD EPYC, Intel Xeon).", "r²SCAN+rVV10 single point of a slab in our DFT code, 2 runs (92 atoms): 340 to 371 s each on 60 vCPUs (Intel Xeon).", "r²SCAN+rVV10 single point of a slab in our DFT code, 3 runs (32 to 60 atoms): 19 to 170 s each on 16 vCPUs (AMD EPYC, Intel Xeon).", "r²SCAN+rVV10 single point of a slab in our DFT code, with no result as it stopped with an error, 2 runs: 556 to 765 s each on 16 vCPUs (Intel Xeon)."]}